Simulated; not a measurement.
{"formula": "Sr2SnO4", "space_group": "I4/mmm", "property": "point defect", "of": {"defect": "interstitial Sn"}, "method": {"name": "HSE06 supercell at one k-point, with the atoms held where r²SCAN left them after a search in PBEsol, and corrected for its size", "program": "VASP 6.6.1, with our DFT code for the band gap and the permittivities, and pydefect 0.10.1 for the correction", "known_error": "This sort of defect wasn't checked systematically, but donors' levels deeper than 0.1 eV were 0.3 eV from measured ones on average, and anion vacancies' 0.5 eV."}, "notes": ["Charges from +4 to 0 were calculated, in a supercell of 63 atoms whose images lie 10.7 Å apart. There, at one mean-value k-point, away from Γ, VASP relaxed 19 defect structures with PBEsol, and then, with r²SCAN, the best at each charge that the defect held. A relaxation stops, often at its first step in the second functional, once it is predicted to gain under 4 meV more in the first or 8 meV in the second, and that gain is counted. One that runs out of steps may have up to 50 meV left. The size correction (after Kumagai and Oba) uses a static permittivity of 12 to 28 by axis.", "The remaining notes are on the crystal's structure and ground state.", "The gap in r²SCAN is typically 20 to 30% too narrow, by our tests."], "caution": "Some of these results are doubtful; see the notes after them.", "values": {"host_band_gap_eV": 4.51, "stable_charges": [4, 2, 0], "further_charges_may_be_stable": true, "transition_levels": [{"charges": "+4/+2", "above_valence_band_eV": 1.89, "below_conduction_band_eV": 2.62}, {"charges": "+2/0", "above_valence_band_eV": 3.88, "below_conduction_band_eV": 0.63}]}, "structure": {"cell": {"a": 4.057, "c": 12.622}, "sites": [["Sr", "4e", 0, 0, 0.3537], ["Sn", "2a", 0, 0, 0], ["O", "4c", 0, 0.5, 0], ["O", "4e", 0, 0, 0.1633]], "relaxed_in": "r²SCAN", "starting_structure": "a calculated one from the Materials Project"}, "ground_state": {"method": "r²SCAN", "program": "our DFT code", "energy_above_hull_meV_per_atom": 6, "magnetic_order": "none"}, "notes_on_the_results": {"notes": ["VASP then ran HSE06 on five of the defect's structures and on the perfect cell, with the atoms held. Those are the states that were stable in r²SCAN or might become so, and the hybrid hasn't tested any other charge. The valence-band top is the perfect cell's highest level, moved by r²SCAN's step from its k-point to the true top, and the gap of 4.5 eV is HSE06's by our DFT code. These values leave out spin–orbit coupling, which hardly changes the ground state's gap.", "As the Fermi level rises through the gap, the defect's charge goes from +4 to +2, then 0. (+4/+2) lies 1.89 eV above the valence-band top and 2.62 eV below the conduction-band bottom. It takes more than one electron at once (negative U), and there the charge +3 lies 0.40 eV higher. (+2/0) lies 3.88 eV above the valence-band top and 0.63 eV below the conduction-band bottom. It takes more than one electron at once, but there the charge +1 lies 0.03 eV higher, so near that a negative U isn't shown. No negative state was found to be stable in the gap.", "Counting from the valence-band top, the study from r²SCAN's energies, in the same gap, has (+4/+2) at 1.85 eV; (+2/+1) at 3.91 eV; (+1/0) at 3.92 eV.", "At a charge of +2, it has 4 O at 2.15 to 2.30 Å, and one Sr atom has moved 2.2 Å away from it. At a charge of 0, it has 3 O at 2.24 to 2.46 Å, and one Sr atom has moved 1.1 Å away from it. At a charge of +4, it has 6 O at 2.00 to 2.19 Å, and one Sr atom has moved 2.2 Å away from it.", "At a charge of 0 at least one starting structure didn't settle, or rearranged the whole cell, and is left out. No run was made at a negative charge, since the search stops where PBEsol shows no level of the defect's own for more electrons, so such a state isn't ruled out.", "Only its likeliest places were calculated, so a lower one may have been missed. At a charge of +2 and +4 it has pushed one Sr so far that it may have taken that atom's site, and left that atom as the interstitial. The two may then cost less apart. Only the nearest neighbours are listed, so longer bonds may be left out.", "HSE06 often makes so wide a gap too narrow, by a few tenths of an eV or, in the widest, by over 2 eV, so levels may lie further from one edge or both than is given, and one just inside the true gap may be missed.", "The remaining notes are on the crystal's structure and ground state.", "The crystal lies 6 meV per atom above another structure of this formula, one from the Materials Project in space group P4_2/ncm."]}, "run_times": {"this_property": ["Our DFT code, r²SCAN single point (7 atoms, 100 k-points): 3 s on 4 vCPUs (AMD EPYC).", "Our DFT code, HSE06 single point with band energies (7 atoms, 75 k-points, bands at 2 k-points): 16 s on 16 vCPUs (AMD EPYC).", "Our DFT code, r²SCAN single point with band energies (7 atoms, 243 k-points, bands at 4 k-points): 4 s on 4 vCPUs (AMD EPYC).", "Our DFT code, r²SCAN DFPT Γ-point phonons, permittivity and Born charges with their ground state (7 atoms, 100 k-points, further k-points of its own for the field's response): 16 s on 4 vCPUs (AMD EPYC).", "pydefect, finite-size charge corrections, 22 runs: 2 to 4 s each on 4 vCPUs, summing to 54 s.", "Its runs, timed or not, include those on the perfect crystal, and the semilocal search for the defect's structures."]}}